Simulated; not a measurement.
{"formula": "Nd(NH2SO3)3·2H2O", "space_group": "P-1", "property": "one free layer's structure and bands, and the energy to peel it off the crystal", "method": {"name": "r²SCAN+rVV10, with HSE06 for the gap that is marked so", "program": "our DFT code", "known_error": "In our tests its exfoliation energies lay within the wide scatter of measurements for three crystals and 35% under the one measurement for a fourth, the gaps of 11 monolayers were on average a fifth narrower than tunnelling spectra give on a substrate (which itself narrows them), and the ionisation energies of three dichalcogenides were within 0.15 eV of the usual values on a substrate, so that with the narrow gaps their affinities came out 0.4 to 0.6 eV too large, while wide-gap BN's ionisation energy was 1.5 eV too small. Those tests were all without HSE06."}, "notes": ["The layers touch through hydrogen atoms and may be held by hydrogen bonds, which hold none of the crystals in our tests.", "Here k is in the reciprocal vectors of the layer's cell.", "The band edges leave out the 4f levels of Nd, which may really lie in the gap and set the ionisation energy or the affinity.", "The layer's values leave out spin–orbit coupling.", "The shortest contact between the crystal's layers is N–H.", "The layer was relaxed with about 14 Å of vacuum between its images, keeping its symmetry, and wasn't tested for distortions or unstable vibrations. Its cell is converged to about 0.3% by its stress, with any steps made between relaxations in fixed cells.", "The space group and the ground state are the bulk crystal's, as are the sizes of the errors in the later notes, though their warnings about the method hold for the layer too.", "The remaining notes are on the crystal's structure and ground state.", "Nd is calculated as trivalent, with its 4f electrons held in the core, so their moment and levels are left out. Its PAW file is pslibrary's, regenerated with an added f projector that was set by agreement with VASP.", "The gap in r²SCAN+rVV10 is usually too narrow, but the 4f levels that are left out, above all Pr's and Tb's, can really lie inside a wide gap, and make the real one narrower still."], "caution": "Some of these results are doubtful; see the notes after them.", "structure": {"free_layer": {"layer_group_in_its_standard_setting": "p-1", "cell": {"a": 7.93, "b": 8.949, "gamma": 94.93}, "columns": ["element", "x", "y", "height_Å"], "atoms": [["Nd", 0.266, 0.227, -0.95], ["Nd", 0.734, 0.773, 0.95], ["N", 0.6788, 0.5738, -3.281], ["N", 0.7694, 0.0722, -2.963], ["N", 0.2457, 0.7303, -1.34], ["N", 0.7543, 0.2697, 1.34], ["N", 0.2306, 0.9278, 2.963], ["N", 0.3212, 0.4262, 3.281], ["H", 0.2688, 0.1335, -3.8], ["H", 0.3111, 0.3047, -3.783], ["H", 0.6085, 0.6621, -3.457], ["H", 0.802, 0.6169, -3.211], ["H", 0.8643, 0.0032, -3.041], ["H", 0.81, 0.174, -2.573], ["H", 0.3425, 0.7667, -1.97], ["H", 0.1514, 0.5391, -1.503], ["H", 0.9769, 0.4363, -1.381], ["H", 0.2865, 0.731, -0.373], ["H", 0.7135, 0.269, 0.373], ["H", 0.0231, 0.5637, 1.381], ["H", 0.8486, 0.4609, 1.503], ["H", 0.6575, 0.2333, 1.97], ["H", 0.19, 0.826, 2.573], ["H", 0.1357, 0.9968, 3.041], ["H", 0.198, 0.3831, 3.211], ["H", 0.3915, 0.3379, 3.457], ["H", 0.6889, 0.6953, 3.783], ["H", 0.7312, 0.8665, 3.8], ["S", 0.6119, 0.9953, -2.081], ["S", 0.623, 0.5, -1.839], ["S", 0.083, 0.8327, -1.485], ["S", 0.9171, 0.1673, 1.485], ["S", 0.377, 0.5, 1.839], ["S", 0.3881, 0.0047, 2.081], ["O", 0.229, 0.2259, -3.482], ["O", 0.5336, 0.8724, -2.87], ["O", 0.9786, 0.7687, -2.56], ["O", 0.4514, 0.4296, -2.056], ["O", 0.5047, 0.119, -1.891], ["O", 0.1452, 0.9879, -1.808], ["O", 0.748, 0.3956, -1.517], ["O", 0.0996, 0.4351, -1.429], ["O", 0.6182, 0.6187, -0.818], ["O", 0.6721, 0.9459, -0.774], ["O", 0.0046, 0.8185, -0.16], ["O", 0.9954, 0.1815, 0.16], ["O", 0.3279, 0.0541, 0.774], ["O", 0.3818, 0.3813, 0.818], ["O", 0.9004, 0.5649, 1.429], ["O", 0.252, 0.6044, 1.517], ["O", 0.8548, 0.0121, 1.808], ["O", 0.4953, 0.881, 1.891], ["O", 0.5486, 0.5704, 2.056], ["O", 0.0214, 0.2313, 2.56], ["O", 0.4664, 0.1276, 2.87], ["O", 0.771, 0.7741, 3.482]], "relaxed_in": "r²SCAN+rVV10"}, "bulk_crystal": {"cell": {"a": 7.772, "b": 8.958, "c": 9.172, "alpha": 118, "beta": 94.42, "gamma": 92.16}, "sites": [["Nd", "2i", 0.2227, 0.3763, 0.2147], ["N", "2i", 0.2183, 0.9113, 0.2529], ["N", "2i", 0.2344, 0.3275, 0.6945], ["N", "2i", 0.3211, 0.8669, 0.736], ["H", "2i", 0.1232, 0.9742, 0.3239], ["H", "2i", 0.1341, 0.2396, 0.6236], ["H", "2i", 0.193, 0.4462, 0.7517], ["H", "2i", 0.2823, 0.019, 0.1362], ["H", "2i", 0.3054, 0.0197, 0.964], ["H", "2i", 0.3185, 0.8987, 0.3245], ["H", "2i", 0.3309, 0.3226, 0.8777], ["H", "2i", 0.3871, 0.7847, 0.7624], ["H", "2i", 0.3946, 0.9032, 0.6686], ["H", "2i", 0.5098, 0.3454, 0.9878], ["S", "2i", 0.1364, 0.768, 0.6215], ["S", "2i", 0.1379, 0.7236, 0.1049], ["S", "2i", 0.3944, 0.3223, 0.5847], ["O", "2i", 0.0299, 0.2431, 0.9519], ["O", "2i", 0.0356, 0.7433, 0.738], ["O", "2i", 0.0665, 0.8824, 0.5654], ["O", "2i", 0.1177, 0.6075, 0.1757], ["O", "2i", 0.1709, 0.6039, 0.4859], ["O", "2i", 0.2608, 0.6694, 0.9817], ["O", "2i", 0.3119, 0.0906, 0.0849], ["O", "2i", 0.3226, 0.2866, 0.4183], ["O", "2i", 0.3842, 0.3407, 0.9864], ["O", "2i", 0.4975, 0.1881, 0.5778], ["O", "2i", 0.4833, 0.4931, 0.6796]], "relaxed_in": "r²SCAN+rVV10", "starting_structure": "a calculated one from the Materials Project"}}, "values": {"exfoliation_energy_meV_per_Å2": 30.7, "exfoliation_energy_meV_per_atom": 39, "exfoliation_energy_without_relaxing_the_layer_meV_per_Å2": 38.5, "layer_band_gap_eV": 5.86, "layer_gap_is_direct": null, "layer_least_direct_gap_eV": 5.88, "layer_least_direct_gap_at": "Γ", "layer_band_gap_hse06_eV": 6.85, "layer_ionisation_energy_eV": 7.09, "layer_electron_affinity_eV": 1.23, "layer_magnetic_order_without_4f_moments": "none", "layer_thickness_between_outermost_nuclei_Å": 7.6, "layer_strain_when_freed_percent": {"least": -2.5, "greatest": 2.1}, "layer_spacing_in_the_crystal_Å": 7.88, "shortest_contact_between_layers_Å": 1.83}, "ground_state": {"method": "r²SCAN+rVV10", "program": "our DFT code", "energy_above_hull_meV_per_atom": 87, "magnetic_order_without_4f_moments": "none"}, "notes_on_the_results": {"notes": ["The layer changes its shape when it's freed, with atoms moving by up to 1.3 Å.", "The layer's gap comes out indirect, with its valence top at k = (0.5, −0.5) and its conduction bottom at Γ, but by under 0.1 eV, too little for the method to settle.", "In HSE06, by our DFT code, at the same positions and without spin–orbit coupling, the layer's gap is 6.85 eV, direct or nearly so. The crystal's gap in HSE06 is 7.47 eV.", "The lowest empty level lies so near the vacuum's that it may be a diffuse state, which spreads out from the layer's faces. Its depth, and so the gap and the affinity, can depend much on the functional."]}, "run_times": {"this_property": ["Our DFT code, r²SCAN+rVV10 single point, 14 runs (56 atoms): from 14 s to 21 s (both of those: 36 k-points) on 16 vCPUs (AMD EPYC), summing to 4.0 min.", "Our DFT code, r²SCAN+rVV10 relaxation in a fixed cell, 9 runs (56 atoms): from 28 s (9 k-points, cell with vacuum, 8 steps) to 60 s (36 k-points, 15 steps) on 16 vCPUs (AMD EPYC), summing to 6.8 min.", "Our DFT code, r²SCAN+rVV10 single point with band energies, 2 runs (56 atoms, 9 k-points, cell with vacuum): 46 s (bands at 30 k-points) and 60 s (bands at 41 k-points) on 16 vCPUs (AMD EPYC).", "Our DFT code, HSE06 single point with band energies (56 atoms, 4 k-points, bands at 2 k-points, cell with vacuum): 14 min on 32 vCPUs (AMD EPYC).", "Our DFT code, HSE06 single point with band energies (56 atoms, 12 k-points, bands at 2 k-points): 5.4 min on 16 vCPUs (AMD EPYC).", "Together these used 12 vCPU-hours."]}}